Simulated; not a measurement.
{"material": "amorphous TaYO₄ on 4H-SiC", "family": "amorphous insulators on GaN and silicon carbide", "design": {"channel": "4H-SiC", "host": "Y", "guest": "Ta", "share": 0.5, "nitrogen": 0}, "what": "one cell of amorphous TaYO₄", "formula": "Ta16Y16O64", "method": "Quenched from the melt with the learned potential PET-MAD, which also gave the vibrations, and relaxed with its cell in r²SCAN (our DFT code). The gap with vibrations is from one snapshot, so its difference from the gap at rest is noisy. A gap is at Γ. It passes over one filled level for every 20 anions, and up to as many empty ones that are spread over fewer than ten atoms. The optical permittivity is from r²SCAN in VASP.", "check_against_measurements": {"summary": "Barriers for holes were compared with 18 photoemission values from three groups, mostly of simple oxides on GaN. A change of insulator within one group's values was 0.63 eV off, against 1.03 eV for predicting no change, but among the metal oxides alone it was hardly better than predicting no change. Barriers for electrons failed the same check (1.6 eV off, no better than no change), and oxynitrides, the interface's own dipole and the other properties are unchecked.", "properties": {"barrier for holes": {"bar": "missed, with an error in a change of 0.63 eV, where 0.5 was allowed and predicting no change gives 1.03", "least_change_taken_as_resolved": "0.65 eV"}}, "failed": {"barrier for electrons": "an error in a change of 1.63 eV, against a bar of 0.50 and 1.60 for predicting no change"}}, "known_limit": "Against 12 measured cases on GaN and SiC, ten of this method's conduction edges were within about 0.8 eV, as often high as low. MgO's was about 3 eV too low, and that of an oxide of Al and Ti 1.5 eV too high. So a change in the barrier for electrons between insulators was no better than predicting none.", "caveats": ["By our own rule, a cell is partly crystallised if its cations' strongest Bragg peak is over half a perfect crystal's. Glassy ones have 0.15 to 0.4 of it, and some lie between.", "The hybrid's gaps of these glasses can miss those of real films by about 2 eV either way. Silica's is 9.9 eV against a measured 8.9 (Afanas'ev and Stesmans, 2000), and MgO's barriers on GaN are 2.3 eV for holes and 0.1 for electrons, against a measured 1.2 and 2.8 (Supardan and colleagues, 2019)."], "quench_ps": 13.8, "partly_crystallised": false, "density_g_cm3": 6.465, "optical_permittivity_zz": 3.902, "gap_ev": {"r2scan": 4.166, "hse06": 5.251, "dielectric_dependent_pbe0": 6.079, "dielectric_dependent_pbe0_with_vibrations": 5.791}, "cations": {"Ta": {"anions_around": 5.812, "median_bond_angstrom": 1.972}, "Y": {"anions_around": 6.75, "median_bond_angstrom": 2.321}}, "largest_force_left_ev_angstrom": 0.049, "structure_from_learned_potential": {"lattice_angstrom": [[11.104, 0.0, 0.0], [0.0, 11.104, 0.0], [0.0, 0.0, 11.104]], "sites_fractional": [["O", 0.779, 0.2466, 0.0283], ["O", 0.1383, 0.8736, 0.3391], ["Ta", 0.179, 0.4455, 0.9244], ["Ta", 0.1573, 0.9855, 0.7171], ["O", 0.3817, 0.7319, 0.823], ["O", 0.8896, 0.6191, 0.7101], ["O", 0.2447, 0.6061, 0.9804], ["O", 0.9096, 0.9388, 0.3545], ["Y", 0.9096, 0.5551, 0.9086], ["Ta", 0.4896, 0.1453, 0.3685], ["O", 0.2259, 0.9208, 0.8713], ["Y", 0.9572, 0.1889, 0.9532], ["O", 0.1429, 0.5718, 0.7954], ["Ta", 0.431, 0.7764, 0.1332], ["O", 0.4645, 0.6264, 0.0662], ["O", 0.4714, 0.9102, 0.5828], ["Ta", 0.4443, 0.5275, 0.5393], ["O", 0.0567, 0.6094, 0.2815], ["O", 0.7121, 0.6972, 0.5177], ["O", 0.8217, 0.7067, 0.2856], ["Y", 0.5622, 0.074, 0.641], ["O", 0.4041, 0.0088, 0.3375], ["O", 0.2618, 0.5897, 0.2169], ["Y", 0.0572, 0.0399, 0.4349], ["Y", 0.7574, 0.3056, 0.4775], ["O", 0.2171, 0.3576, 0.3018], ["Ta", 0.9714, 0.7869, 0.3341], ["O", 0.4393, 0.6894, 0.5833], ["O", 0.2626, 0.3783, 0.0703], ["O", 0.5041, 0.2054, 0.7754], ["O", 0.9925, 0.9594, 0.6157], ["O", 0.491, 0.4507, 0.6836], ["Ta", 0.9107, 0.8635, 0.9778], ["Y", 0.6641, 0.3029, 0.8525], ["Y", 0.3243, 0.8472, 0.4496], ["O", 0.0554, 0.7453, 0.9451], ["O", 0.0178, 0.7987, 0.1529], ["Ta", 0.6564, 0.2577, 0.1422], ["O", 0.4149, 0.1921, 0.5119], ["O", 0.5701, 0.1346, 0.006], ["Y", 0.7001, 0.5415, 0.677], ["Y", 0.0735, 0.6112, 0.6104], ["Ta", 0.7174, 0.6029, 0.3762], ["Y", 0.3505, 0.2929, 0.6733], ["O", 0.7684, 0.9619, 0.0247], ["O", 0.2781, 0.1053, 0.7418], ["O", 0.027, 0.3722, 0.8912], ["O", 0.5113, 0.9512, 0.8077], ["O", 0.6479, 0.7395, 0.7419], ["O", 0.7571, 0.3036, 0.2672], ["O", 0.2113, 0.9872, 0.5541], ["O", 0.041, 0.1048, 0.7781], ["O", 0.3956, 0.5035, 0.374], ["O", 0.8991, 0.8976, 0.818], ["Y", 0.8338, 0.8042, 0.6399], ["Ta", 0.1839, 0.2519, 0.172], ["O", 0.632, 0.0817, 0.2243], ["O", 0.7163, 0.4989, 0.8693], ["Y", 0.3876, 0.0824, 0.9109], ["O", 0.44, 0.9448, 0.0608], ["O", 0.0252, 0.28, 0.1319], ["O", 0.8318, 0.482, 0.3999], ["O", 0.2566, 0.7987, 0.0869], ["O", 0.912, 0.1794, 0.5392], ["O", 0.1476, 0.1182, 0.2781], ["O", 0.0058, 0.0069, 0.0297], ["O", 0.9677, 0.7387, 0.4972], ["O", 0.2454, 0.1318, 0.06], ["O", 0.0725, 0.4711, 0.4721], ["O", 0.277, 0.3464, 0.8403], ["O", 0.7278, 0.3465, 0.6629], ["O", 0.8248, 0.5003, 0.0887], ["O", 0.2875, 0.4499, 0.558], ["O", 0.5811, 0.3886, 0.0634], ["O", 0.7481, 0.9938, 0.6432], ["Ta", 0.2109, 0.74, 0.8599], ["Y", 0.933, 0.4433, 0.2229], ["O", 0.606, 0.8104, 0.1218], ["O", 0.2208, 0.6679, 0.4711], ["O", 0.0543, 0.525, 0.0607], ["Ta", 0.4974, 0.8051, 0.7203], ["O", 0.8164, 0.1722, 0.8099], ["Ta", 0.6144, 0.985, 0.0878], ["Ta", 0.8864, 0.0874, 0.6792], ["Y", 0.4247, 0.4633, 0.184], ["Ta", 0.208, 0.5205, 0.3861], ["O", 0.6098, 0.4879, 0.4851], ["O", 0.8173, 0.7211, 0.9838], ["O", 0.6354, 0.1454, 0.4603], ["O", 0.6102, 0.5673, 0.2502], ["Ta", 0.1354, 0.661, 0.1244], ["O", 0.4193, 0.7677, 0.2941], ["O", 0.1546, 0.791, 0.7032], ["Y", 0.6673, 0.6028, 0.0551], ["Y", 0.1588, 0.9641, 0.1461], ["O", 0.4858, 0.2682, 0.2477]]}, "structure_after_r2scan": {"lattice_angstrom": [[11.088, -0.104, -0.019], [-0.104, 11.007, 0.016], [-0.019, 0.016, 11.243]], "sites_fractional": [["O", 0.7797, 0.2463, 0.0311], ["O", 0.137, 0.8744, 0.3429], ["Ta", 0.1769, 0.4476, 0.9233], ["Ta", 0.1558, 0.986, 0.7163], ["O", 0.3777, 0.7322, 0.8145], ["O", 0.888, 0.6174, 0.7082], ["O", 0.243, 0.6112, 0.9778], ["O", 0.9081, 0.9355, 0.3574], ["Y", 0.9082, 0.5553, 0.9069], ["Ta", 0.4915, 0.1455, 0.3709], ["O", 0.2274, 0.9205, 0.8669], ["Y", 0.9556, 0.1878, 0.957], ["O", 0.136, 0.5732, 0.7947], ["Ta", 0.43, 0.7745, 0.1373], ["O", 0.4637, 0.6246, 0.0697], ["O", 0.4727, 0.9151, 0.582], ["Ta", 0.4452, 0.5288, 0.5374], ["O", 0.0592, 0.6068, 0.2815], ["O", 0.7122, 0.6963, 0.5146], ["O", 0.8246, 0.6987, 0.2836], ["Y", 0.5657, 0.0794, 0.6418], ["O", 0.3943, 0.0143, 0.3391], ["O", 0.2631, 0.593, 0.2145], ["Y", 0.0554, 0.0409, 0.4379], ["Y", 0.7595, 0.3025, 0.4768], ["O", 0.2326, 0.3599, 0.2962], ["Ta", 0.9717, 0.7848, 0.3354], ["O", 0.4373, 0.6924, 0.5798], ["O", 0.2591, 0.3809, 0.066], ["O", 0.5026, 0.2047, 0.7793], ["O", 0.99, 0.9614, 0.6171], ["O", 0.4927, 0.4563, 0.683], ["Ta", 0.9111, 0.8642, 0.975], ["Y", 0.6645, 0.2987, 0.8571], ["Y", 0.3247, 0.849, 0.451], ["O", 0.0569, 0.7504, 0.9476], ["O", 0.0183, 0.7971, 0.1566], ["Ta", 0.6563, 0.2577, 0.1427], ["O", 0.4242, 0.1957, 0.515], ["O", 0.5702, 0.1358, 0.0073], ["Y", 0.6978, 0.5363, 0.6774], ["Y", 0.0692, 0.6064, 0.6076], ["Ta", 0.7171, 0.5984, 0.3773], ["Y", 0.3539, 0.2939, 0.6759], ["O", 0.7709, 0.9639, 0.023], ["O", 0.2779, 0.1079, 0.7417], ["O", 0.0241, 0.3711, 0.8926], ["O", 0.5134, 0.951, 0.8053], ["O", 0.647, 0.7377, 0.7368], ["O", 0.7597, 0.3023, 0.2666], ["O", 0.2095, 0.9874, 0.5553], ["O", 0.0415, 0.1045, 0.7797], ["O", 0.3967, 0.5157, 0.373], ["O", 0.8974, 0.8968, 0.8175], ["Y", 0.8341, 0.8039, 0.6371], ["Ta", 0.1852, 0.2529, 0.1722], ["O", 0.6306, 0.0813, 0.2229], ["O", 0.7165, 0.495, 0.8673], ["Y", 0.3884, 0.0776, 0.9095], ["O", 0.4447, 0.9391, 0.0549], ["O", 0.0267, 0.2829, 0.132], ["O", 0.8333, 0.4799, 0.402], ["O", 0.2568, 0.8035, 0.0949], ["O", 0.9136, 0.1822, 0.5418], ["O", 0.1383, 0.1223, 0.2793], ["O", 0.0089, 0.006, 0.0301], ["O", 0.9681, 0.7358, 0.4967], ["O", 0.2501, 0.1311, 0.0673], ["O", 0.0757, 0.4649, 0.4691], ["O", 0.2746, 0.3556, 0.8344], ["O", 0.721, 0.3365, 0.6608], ["O", 0.823, 0.4975, 0.0847], ["O", 0.2916, 0.4456, 0.5539], ["O", 0.5794, 0.3881, 0.0653], ["O", 0.7491, 0.9952, 0.6447], ["Ta", 0.2082, 0.7399, 0.8548], ["Y", 0.9281, 0.4427, 0.2199], ["O", 0.6071, 0.8108, 0.1277], ["O", 0.2191, 0.6672, 0.4712], ["O", 0.052, 0.5274, 0.0588], ["Ta", 0.498, 0.8057, 0.716], ["O", 0.8181, 0.1725, 0.813], ["Ta", 0.6171, 0.9839, 0.0869], ["Ta", 0.8872, 0.091, 0.6815], ["Y", 0.423, 0.4613, 0.1875], ["Ta", 0.2084, 0.5225, 0.3831], ["O", 0.6094, 0.4828, 0.4839], ["O", 0.8164, 0.72, 0.9843], ["O", 0.6392, 0.1377, 0.4581], ["O", 0.6119, 0.5616, 0.2502], ["Ta", 0.135, 0.6629, 0.1238], ["O", 0.4223, 0.774, 0.2969], ["O", 0.1468, 0.7912, 0.7017], ["Y", 0.6667, 0.6006, 0.057], ["Y", 0.1569, 0.9653, 0.1539], ["O", 0.4901, 0.2707, 0.2536]]}, "run_times": ["r²SCAN and HSE06 on the channel's crystal in our DFT code (8 atoms): 8 s on 16 vCPUs (Intel Xeon).", "melt, quench and vibrations of the glass with PET-MAD, 6 runs (96 atoms): 1,339 to 1,531 s each on 4 vCPUs (AMD EPYC).", "r²SCAN relaxation of the glass in our DFT code, 6 runs (96 atoms): 94 to 526 s each on 16 vCPUs (AMD EPYC, Intel Xeon).", "levels of the glass in our DFT code, once with HSE06 and twice with dielectric-dependent PBE0, 6 runs (96 atoms): 187 to 313 s each on 16 vCPUs (AMD EPYC, Intel Xeon).", "melt and quench of the insulator on the channel with PET-MAD, 10 runs (270 atoms): 645 to 1,367 s each on 16 vCPUs (AMD EPYC, Intel Xeon).", "r²SCAN relaxation of the stack in our DFT code, 10 runs (366 atoms): 173 to 616 s each on 16 vCPUs (AMD EPYC, Intel Xeon)."]}